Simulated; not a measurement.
{"formula": "Bi14MoO24", "space_group": "P1", "property": "surface energy and band edges", "of": {"face": "(1 -1 1)", "terminations": ["BiO, with Bi2O2 at 0.69 Å beneath it as cut", "BiO, with Bi2O3 at 0.72 Å beneath it as cut"]}, "method": {"name": "r²SCAN on a slab, with HSE06 for the band edges that are marked so", "program": "dft", "known_error": "In our tests on ten faces, ionisation energies were on average 0.4 eV off in HSE06 and 0.8 in r²SCAN, and up to 1.1 and 1.7 too low (MgO), and seven faces' affinities 0.3 and 0.4 eV off on average, and up to 0.9 and 1.2; the surface energy is untested."}, "notes": ["The cut breaks 3.0 Bi–O (2.55 to 2.58 Å) bonds per nm², besides 11.4 Bi–O (2.70 to 2.95 Å) contacts, for the two new faces together.", "The slab's two sides differ, so its energy and stress are their means, and any pair of numbers is in the order of the terminations.", "The slab is bare and stoichiometric. A learned potential (PET-OMat) chose its cut and starting positions, from which r²SCAN relaxed it, with its middle held. A reconstruction may have been missed.", "The remaining notes are on the crystal's structure and ground state.", "With spin–orbit coupling a gap in r²SCAN is usually too narrow, so it needn't be nearer the real one than the gap without."], "caution": "Some of these results are doubtful; see the notes after them.", "structure": {"cell": {"a": 8.767, "b": 8.793, "c": 10.585, "alpha": 65.77, "beta": 65.8, "gamma": 89.85}, "sites": [["Bi", "1a", 0, 0, 0], ["Bi", "1a", 0.0249, 0.4947, 0.6617], ["Bi", "1a", 0.1157, 0.9342, 0.3539], ["Bi", "1a", 0.1979, 0.4081, 0.9973], ["Bi", "1a", 0.25, 0.8349, 0.6611], ["Bi", "1a", 0.3368, 0.339, 0.3229], ["Bi", "1a", 0.4061, 0.8055, 0.0034], ["Bi", "1a", 0.5345, 0.7504, 0.318], ["Bi", "1a", 0.5992, 0.2128, -0.0007], ["Bi", "1a", 0.6788, 0.7156, 0.6681], ["Bi", "1a", 0.745, 0.1459, 0.3212], ["Bi", "1a", 0.8145, 0.6225, 0.9784], ["Bi", "1a", 0.9042, 0.0591, 0.6675], ["Bi", "1a", 0.942, 0.5545, 0.3175], ["Mo", "1a", 0.4839, 0.3031, 0.6315], ["O", "1a", 0.0099, 0.8743, 0.8229], ["O", "1a", 0.0727, 0.5807, 0.816], ["O", "1a", 0.0896, 0.399, 0.4183], ["O", "1a", 0.1386, 0.7688, 0.1698], ["O", "1a", 0.1646, 0.0316, 0.5088], ["O", "1a", 0.226, 0.7328, 0.5081], ["O", "1a", 0.2713, 0.209, 0.6973], ["O", "1a", 0.2882, 0.2733, 0.1709], ["O", "1a", 0.3545, 0.6484, 0.9067], ["O", "1a", 0.4717, 0.9462, 0.1619], ["O", "1a", 0.4674, 0.6065, 0.1565], ["O", "1a", 0.4873, 0.4663, 0.6887], ["O", "1a", 0.581, 0.3951, 0.4268], ["O", "1a", 0.5886, 0.9032, 0.4164], ["O", "1a", 0.5984, 0.1497, 0.7002], ["O", "1a", 0.645, 0.2733, 0.1527], ["O", "1a", 0.711, 0.8171, 0.8247], ["O", "1a", 0.769, 0.516, 0.8177], ["O", "1a", 0.7994, 0.7841, 0.1472], ["O", "1a", 0.8468, 0.1549, 0.9057], ["O", "1a", 0.8663, 0.9766, 0.5079], ["O", "1a", 0.9229, 0.6742, 0.5084], ["O", "1a", 0.9603, 0.0917, 0.1755], ["O", "1a", 0.9832, 0.4619, 0.1449]], "relaxed_in": "r²SCAN", "starting_structure": "a calculated one from the Materials Project", "slab": {"atoms": 156, "thickness_A": 20.1, "surface_cell": {"a": 10.62, "b": 12.43, "gamma": 89.6}}}, "values": {"mean_surface_energy_J_per_m2": 0.25, "ionisation_energy_eV": [5.41, 5.44], "electron_affinity_eV": [2.25, 2.29], "ionisation_energy_hse06_eV": [5.83, 5.86], "electron_affinity_hse06_eV": [2.03, 2.06], "mean_tensile_surface_stress_averaged_over_directions_N_per_m": 0.1, "outer_atoms_move_out_from_slab_middle_A": [{"Bi": -0.15, "O": -0.15}, {"O": -0.09, "Bi": -0.15}]}, "ground_state": {"method": "r²SCAN", "program": "dft", "energy_above_hull_meV_per_atom": 0, "magnetic_order": "none"}, "notes_on_the_results": {"notes": ["Relaxing moves O atoms by up to 2.2 Å, so the values are of a face that has rearranged, and may no longer end as it was cut.", "The values leave out spin–orbit coupling, which takes the crystal's gap from 3.15 to 2.84 eV, and can move both band edges.", "The remaining notes are on the crystal's structure and ground state.", "The ground state's band edges weren't searched for again with spin–orbit coupling, so its gap with that may be too wide.", "Without spin–orbit coupling, a wide gap in r²SCAN of an oxide of Bi is typically within about 10% of the measured edge of absorption."]}, "run_times": {"this_property": ["The learned potential PET-OMat, first guess at the structure, which DFT may not use (39 atoms): 19 s on 4 vCPUs (AMD EPYC).", "The learned potential PET-OMat, screening and relaxations of candidate slabs, 7 runs: from 2.2 min (at most 128 atoms, 1 face) to 11 min (at most 128 atoms, 12 faces) on 16 vCPUs, summing to 30 min.", "r²SCAN single point, 17 runs: from 23 s (39 atoms, 24 k-points) to 12 min (117 atoms, 42 k-points, cell with vacuum) on 16 vCPUs, summing to 51 min.", "r²SCAN single point, 4 runs: from 60 s (39 atoms, 20 k-points) to 6.8 min (117 atoms, 4 k-points, cell with vacuum) on 4 vCPUs (Intel Xeon), summing to 11 min.", "r²SCAN single point (117 atoms, 4 k-points, cell with vacuum): 5 s on one H100 GPU.", "r²SCAN relaxation in a fixed cell (117 atoms, 4 k-points, cell with vacuum, 10 steps): 8 s on one H100 GPU.", "r²SCAN relaxation in a fixed cell (117 atoms, 4 k-points, cell with vacuum, 10 steps): 2.5 min on 16 vCPUs (AMD EPYC).", "r²SCAN relaxation in a fixed cell, 2 runs (156 atoms, 4 k-points, cell with vacuum): 3.0 min (7 steps) and 4.0 min (8 steps) on 16 vCPUs (AMD EPYC).", "r²SCAN single point with band energies, 3 runs: from 15 s (39 atoms, 12 k-points, bands at 1 k-point) to 5.0 min (156 atoms, 4 k-points, bands at 14 k-points, cell with vacuum) on 16 vCPUs, summing to 9.8 min.", "HSE06 single point with band energies (39 atoms, 12 k-points, bands at 5 k-points): 72 s on 32 vCPUs (AMD EPYC).", "HSE06 single point, 2 runs (117 atoms, 2 k-points, cell with vacuum): 2.8 to 3.4 min each on 16 vCPUs (AMD EPYC).", "Together these used 30 vCPU-hours and 13 s of an H100.", "These runs were for 6 cuts of its faces together."]}}